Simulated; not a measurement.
{"formula": "Mg3CdO4", "space_group": "Cmmm", "property": "spin–orbit splittings at the band edges", "method": {"name": "r²SCAN with spin–orbit coupling", "program": "dft", "known_error": "In our tests on 11 semiconductors with no atom heavier than tellurium, r²SCAN's split-off energies were typically 5% under the measured ones (in Carrier and Wei, arXiv:cond-mat/0403409), while its gaps are usually too narrow, and its spin splittings have had only one test against measurement (Sakano et al., arXiv:1205.3005)."}, "notes": ["The bands, and so the gap, were made self-consistent with spin–orbit coupling, with no atom moved.", "The crystal has an inversion, which with time reversal keeps every level twofold, so no band's spins are split.", "Coordinates of k are in the reciprocal axes of the conventional cell.", "The remaining notes are on the crystal's structure and ground state.", "The gap in r²SCAN is typically 20 to 30% too narrow, by our tests."], "structure": {"cell": {"a": 6.186, "b": 8.719, "c": 3.07}, "sites": [["Mg", "2a", 0, 0, 0], ["Mg", "4f", 0.25, 0.25, 0.5], ["Cd", "2b", 0.5, 0, 0], ["O", "4h", 0.2282, 0, 0.5], ["O", "4i", 0, 0.2402, 0]], "relaxed_in": "r²SCAN", "starting_structure": "a calculated one from the Alexandria database"}, "values": {"r²SCAN_gap_without_the_coupling_eV": 3.09, "r²SCAN_gap_with_the_coupling_eV": 3.09, "valence_top_at": "near k = (0, 0.33, 0.5)", "conduction_bottom_at": "Γ", "valence_spin_splitting_meV": 0, "valence_spin_splitting_coefficient_α_eV_Å": 0, "conduction_spin_splitting_meV": 0, "conduction_spin_splitting_coefficient_α_eV_Å": 0}, "ground_state": {"method": "r²SCAN", "program": "dft", "energy_above_hull_meV_per_atom": 77, "magnetic_order": "none"}, "notes_on_the_results": {"notes": ["Without the coupling, neither edge is a threefold level that lies clear of the other bands, so no split-off energy is given."]}, "run_times": {"this_property": ["r²SCAN+SOC single point with band energies (8 atoms, 120 k-points, with a search for the band edges over many further k-points): 7 s on 16 vCPUs (AMD EPYC)."]}}